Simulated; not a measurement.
{"formula": "WCoB", "space_group": "Pnma", "property": "Seebeck coefficient against doping and temperature", "of": {"carriers": "electrons"}, "method": {"name": "Boltzmann equation at a constant relaxation time, on HSE06's bands with spin–orbit coupling, as our own script fitted them to its levels and r²SCAN's", "program": "The DFT code and BoltzTraP2 26.3.1", "known_error": "In our tests on five undoped semimetals at 300 K, it had the wrong sign in two, and missed the measured coefficients by 8 to 79 μV/K, while it gave another, Fe₂VAl, a false gap of about 1 eV. In later tests with the DFT code on ScAs and WSi₂, whose bands overlap by over 1 eV, it had the right signs, and missed their small coefficients by up to 7 μV/K. Our only test on a doped crystal whose bands overlap by over 0.1 eV in r²SCAN was Cu₃SbSe₄, which is really a semiconductor, and there it missed measured coefficients by up to 370 μV/K."}, "notes": ["BoltzTraP2 interpolated the bands from 829 k-points that symmetry leaves distinct, and misses further points near the edges by about 5 meV.", "Each mass is that of one parabolic band with as many electrons and the same conductivity or Seebeck coefficient. Those are of the electrons alone, and count the undoped crystal's own among them.", "The values without an axis are for grains of all orientations side by side.", "While one sign of carrier conducts, the coefficient depends on how the relaxation time changes with energy, and not on its length. The second set of values has scattering in proportion to the density of states, which in doped crystals missed measurements by more, nearly always falling short, and sometimes had the wrong sign. Among undoped semimetals it had the measured sign in CoSi, NbP, NbAs, TaAs and ScAs, but on r²SCAN's bands not in Fe₂VAl.", "Doping only moves the Fermi level in the static crystal's bands, which is crude at 10²¹ per cm³. Phonon drag and polarons are left out, and whether the crystal can be so doped or so heated isn't calculated."], "caution": "Some of these results are doubtful; see the notes after them.", "structure": {"cell": {"a": 5.696, "b": 3.232, "c": 6.572}, "sites": [["W", "4c", 0.027, 0.25, 0.1748], ["Co", "4c", 0.1425, 0.25, 0.5583], ["B", "4c", 0.2707, 0.25, 0.8748]], "relaxed_in": "r²SCAN", "starting_structure": "a measured one from the Crystallography Open Database"}, "values": {"net_doping_per_cm3": [1e+18, 1e+19, 1e+20, 1e+21], "seebeck_coefficient_microvolt_per_K": {"300 K": [-6, -6, -7, -9], "600 K": [-10, -10, -11, -15], "900 K": [-8, -8, -9, -16]}, "seebeck_coefficient_with_scattering_by_density_of_states_microvolt_per_K": {"300 K": [-8, -8, -7, -3], "600 K": [-18, -18, -17, -11], "900 K": [-22, -22, -21, -14]}, "seebeck_coefficient_by_axis_microvolt_per_K": {"a": {"300 K": [-24, -24, -24, -24], "600 K": [-38, -38, -39, -40], "900 K": [-39, -39, -40, -44]}, "b": {"300 K": [-3, -3, -3, -4], "600 K": [-5, -5, -5, -8], "900 K": [-4, -4, -4, -10]}, "c": {"300 K": [7, 7, 6, 3], "600 K": [13, 13, 12, 8], "900 K": [20, 20, 19, 14]}}, "conductivity_over_relaxation_time_1e18_per_ohm_m_s": {"300 K": [94, 94, 94, 100], "600 K": [96, 96, 96, 100], "900 K": [100, 100, 100, 100]}, "conductivity_over_relaxation_time_by_axis_1e18_per_ohm_m_s": {"a": {"300 K": [78, 78, 80, 99], "600 K": [82, 82, 83, 100], "900 K": [89, 89, 90, 100]}, "b": {"300 K": [130, 130, 130, 140], "600 K": [130, 130, 130, 140], "900 K": [140, 140, 140, 140]}, "c": {"300 K": [72, 72, 71, 69], "600 K": [73, 73, 73, 70], "900 K": [75, 75, 74, 71]}}, "undoped_seebeck_coefficient_microvolt_per_K": {"300 K": -6, "600 K": -10, "900 K": -8}, "undoped_seebeck_coefficient_with_scattering_by_density_of_states_microvolt_per_K": {"300 K": -8, "600 K": -18, "900 K": -22}, "undoped_seebeck_coefficient_by_axis_microvolt_per_K": {"a": {"300 K": -24, "600 K": -38, "900 K": -38}, "b": {"300 K": -3, "600 K": -5, "900 K": -4}, "c": {"300 K": 7, "600 K": 13, "900 K": 20}}, "undoped_conductivity_over_relaxation_time_1e18_per_ohm_m_s": {"300 K": 94, "600 K": 96, "900 K": 100}, "undoped_conductivity_over_relaxation_time_by_axis_1e18_per_ohm_m_s": {"a": {"300 K": 78, "600 K": 82, "900 K": 89}, "b": {"300 K": 130, "600 K": 130, "900 K": 140}, "c": {"300 K": 72, "600 K": 73, "900 K": 75}}, "undoped_carriers_of_each_sign_per_cm3": {"300 K": 1.2e+21, "600 K": 1.3e+21, "900 K": 1.5e+21}, "fermi_level_above_the_conduction_band_bottom_eV": {"300 K": [0.36, 0.36, 0.37, 0.43], "600 K": [0.36, 0.36, 0.37, 0.43], "900 K": [0.37, 0.37, 0.37, 0.43]}, "conductivity_mass_in_electron_masses": {"300 K": [0.63, 0.64, 0.65, 0.77], "600 K": [0.69, 0.69, 0.7, 0.8], "900 K": [0.77, 0.77, 0.78, 0.87]}, "seebeck_mass_in_electron_masses": {"300 K": [1.0, 1.0, 1.0, 1.1], "600 K": [1.1, 1.1, 1.1, 1.1], "900 K": [1.1, 1.1, 1.1, 1.2]}, "highest_power_factor_over_relaxation_time_1e10_W_per_m_K2_s": {"300 K": 0.79, "600 K": 2.2, "900 K": 2.6}, "doping_at_that_power_factor_per_cm3": {"300 K": 1e+21, "600 K": 1e+21, "900 K": 1e+21}, "seebeck_coefficient_at_that_power_factor_microvolt_per_K": {"300 K": -9, "600 K": -15, "900 K": -16}, "overlap_of_these_bands_eV": 1.07}, "ground_state": {"method": "r²SCAN", "program": "dft", "energy_above_hull_meV_per_atom": 0, "magnetic_order": "none"}, "notes_on_the_results": {"notes": ["The bands are r²SCAN's, corrected by a fit to HSE06's own levels at 66 k-points. Near the edges the fit misses a point that is left out of it by about 25 meV, on average.", "The bands have an overlap of 1.07 eV, against an overlap of 0.60 eV in r²SCAN with spin–orbit coupling. A narrow gap or an overlap can change much with the method, and these results with it. HSE06 was made self-consistent on a thin k-mesh, which can widen a narrow gap by about 0.05 eV.", "Within 0.3 eV of their bottom, the conduction bands have minima at the zone-boundary point k = (0.5, 0, 0.5) (one valley, shared by 2 bands) and at a point near k = (0.36, 0, 0.05) (4 valleys, 0.22 eV higher). Here k is in the reciprocal axes of the conventional cell. Valleys with a barrier of under 15 meV between them count as one.", "If the real crystal has a gap, even HSE06 may leave it too narrow or closed, since the structure was relaxed without one, which can move the bonds that set it.", "The undoped crystal's own electrons and holes change the coefficient by 10 μV/K or more up to 10²¹ per cm³ at 300 K, up to 10²¹ at 600 K and up to 10²¹ at 900 K, and the second set's often at heavier doping and lower temperature too. Those values hang on the overlap, and on giving electrons and holes the same relaxation time.", "The undoped values hang on the overlap, and the coefficient above all on the assumption that electrons and holes have the same relaxation time.", "The highest power factor is sought among the dopings of 10¹⁷ to 10²¹ per cm³ that give the coefficient the carriers' own sign, and leave the Fermi level within 0.5 eV of the overlap. At 300, 600 and 900 K it is still rising at one of those limits. At 300, 600 and 900 K its coefficient is under 100 μV/K in size, so the carriers' own conduction of heat would leave a poor thermoelectric."]}, "run_times": {"this_property": ["r²SCAN+SOC single point with band energies, 14 runs (12 atoms, 450 k-points): from 18 s (bands at 14 k-points) to 39 s (bands at 87 k-points) on 16 vCPUs (AMD EPYC), summing to 6.7 min.", "Gaussian-process model of a hybrid's correction to the bands, 5 runs: 2 to 3 s each on 4 vCPUs (AMD EPYC), summing to 13 s.", "HSE06+SOC single point with band energies, 5 runs (12 atoms, 45 k-points, light settings): from 5.5 min (bands at 9 k-points) to 9.8 min (bands at 12 k-points) on 16 vCPUs (AMD EPYC), summing to 36 min.", "BoltzTraP2, band interpolation and Boltzmann transport (12 atoms, 16 bands, 829 irreducible k-points): 46 s on 4 vCPUs (AMD EPYC).", "BoltzTraP2, band interpolation and search for valleys (12 atoms, 16 bands, 829 irreducible k-points): 36 s on 4 vCPUs (AMD EPYC).", "Together these used 12 vCPU-hours."]}}